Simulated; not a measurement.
{"formula": "CsRbAl2Br8", "space_group": "R-3", "property": "electric field gradients and quadrupole couplings", "method": {"name": "r²SCAN+rVV10", "program": "dft", "known_error": "In our tests on 74 crystals, 83 quadrupole couplings of various elements lay typically 10% from the measured ones, and within 25% four times in five, though small ones can be far off."}, "notes": ["The gradients are for atoms at rest. Vzz is the tensor's principal value of largest size. A coupling is the size of eQVzz/h, for the isotope's tabulated quadrupole moment Q (Stone, IAEA, INDC(NDS)-0833, 2021). A site's number counts its element's sites in the structure's order.", "The remaining notes are on the crystal's structure and ground state.", "The gap of a halide in r²SCAN+rVV10 is typically 25 to 35% too narrow, by our tests."], "values": {"sites": {"Cs": {"Vzz_1e21_V_per_m2": -4.19, "asymmetry": 0.0, "isotope": "133Cs", "quadrupole_coupling_size_MHz": 0.348, "highest_NQR_line_MHz": 0.074}, "Rb": {"Vzz_1e21_V_per_m2": 0.24, "asymmetry": 0.0, "isotope": "87Rb", "quadrupole_coupling_size_MHz": 0.773, "highest_NQR_line_MHz": 0.387}, "Al": {"Vzz_1e21_V_per_m2": -0.25, "asymmetry": 0.0, "isotope": "27Al", "quadrupole_coupling_size_MHz": 0.883, "highest_NQR_line_MHz": 0.265}, "Br1": {"Vzz_1e21_V_per_m2": 27.0, "asymmetry": 0.0, "Vzz_axis": "along c (towards a neighbouring Al)", "isotope": "79Br", "quadrupole_coupling_size_MHz": 202, "highest_NQR_line_MHz": 101}, "Br2": {"Vzz_1e21_V_per_m2": 26.1, "asymmetry": 0.15, "Vzz_axis": "towards a neighbouring Al", "isotope": "79Br", "quadrupole_coupling_size_MHz": 195, "highest_NQR_line_MHz": 97.8}}}, "structure": {"cell": {"a": 7.122, "c": 29.514}, "sites": [["Cs", "3a", 0, 0, 0], ["Rb", "3b", 0, 0, 0.5], ["Al", "6c", 0, 0, 0.258], ["Br", "6c", 0, 0, 0.3361], ["Br", "18f", -0.0003, 0.4024, 0.4354]], "relaxed_in": "r²SCAN+rVV10", "starting_structure": "a calculated one from the Alexandria database"}, "ground_state": {"method": "r²SCAN+rVV10", "program": "dft", "energy_above_hull_meV_per_atom": 7, "magnetic_order": "none"}, "notes_on_the_results": {"notes": ["By Löwdin's projections, Br1's p orbital along the axis of Vzz holds 1.63 electrons, and the two across it 1.88 each on average; Br2's p orbital along the axis of Vzz holds 1.64 electrons, and the two across it 1.89 each on average. These counts move charge from anions to cations, so they compare only between sites with like neighbours, and to about 0.03 electron. In our tests such counts followed large changes of a gradient, but not always those of about 10%."]}, "run_times": {"this_property": ["r²SCAN+rVV10 single point with electric field gradients (12 atoms, 81 k-points): 28 s on 4 vCPUs (Intel Xeon).", "r²SCAN+rVV10 single point (12 atoms, 81 k-points): 31 s on 4 vCPUs (Intel Xeon).", "Together these used 3.9 vCPU-minutes."]}}